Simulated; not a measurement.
{"formula": "Ca3MgSc3Se8", "space_group": "R-3m", "property": "plasma frequency and Fermi velocity", "method": {"name": "r²SCAN", "program": "The DFT code and BoltzTraP2 26.3.1", "known_error": "In our tests on 28 metals, its plasma frequencies missed the measured ones by 13% in the median and were mostly too high, most of all in the magnets Fe and FeSn, at 1.7 and 2.6 times the measured."}, "notes": ["BoltzTraP2 interpolated the bands from 80 irreducible k-points. The sums over the Fermi surface are at 300 K, without spin–orbit coupling. The plasma frequency is Drude's, unscreened. All electrons are taken to have one mean free path λ, which isn't calculated. Correlations that make electrons heavier are left out."], "structure": {"cell": {"a": 7.889, "c": 20.028}, "sites": [["Ca", "9d", 0.5, 0, 0.5], ["Mg", "3a", 0, 0, 0], ["Sc", "9e", 0.5, 0, 0], ["Se", "6c", 0, 0, 0.2564], ["Se", "18h", 0.1651, 0.8349, 0.5907]], "relaxed_in": "r²SCAN", "starting_structure": "a calculated one from the Alexandria database"}, "values": {"plasma_frequency_eV": 2.3, "rms_fermi_velocity_1e5_m_per_s": 4.36, "resistivity_times_mean_free_path_1e-16_ohm_m2": 40.9, "lowest_plasma_frequency_eV": 2.15, "highest_plasma_frequency_eV": 2.37, "resistivity_times_mean_free_path_along_best_axis_1e-16_ohm_m2": 39.2, "resistivity_times_mean_free_path_along_worst_axis_1e-16_ohm_m2": 44.7}, "ground_state": {"method": "r²SCAN", "program": "dft", "energy_above_hull_meV_per_atom": 49, "magnetic_order": "none"}, "notes_on_the_results": {"notes": ["The plasma frequency is 2.37 eV in the ab plane and 2.15 along c, with a root mean square of 2.30. On their own k-mesh, these sums have 0.25 states per eV and atom at the Fermi level.", "The resistivity times λ is 39.2 × 10⁻¹⁶ Ω m² in the ab plane and 44.7 along c, with a harmonic mean of 40.9.", "The remaining notes are on the crystal's structure and ground state.", "The ground state's Fermi level lies about 0.5 eV above a gap of about 1.4 eV, with 1 electron between them for every 15 atoms."]}, "run_times": {"this_property": ["r²SCAN single point with band energies, 3 runs (15 atoms, 5×5×5 k-mesh): from 12 s (bands at 32 k-points) to 32 s (bands at 80 k-points) on 16 vCPUs, summing to 74 s.", "BoltzTraP2, band interpolation and Boltzmann transport, 2 runs (15 atoms, 3 bands): 2 s (32 irreducible k-points) and 2 s (80 irreducible k-points) on 4 vCPUs (AMD EPYC).", "Together these used 20 vCPU-minutes."]}}